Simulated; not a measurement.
{"formula": "La2CuPdO6", "space_group": "P2_1/c", "property": "magnetic moments under pressure", "method": {"name": "r²SCAN, from cells of slightly less and more volume with the shape and atoms relaxed, at 0 K", "program": "dft", "known_error": "In our tests of r²SCAN on three strongly magnetic metals, the net moment's fall with pressure was within 12% of the measured one in two of them, but three times too small in YFe₂, and in 29 crystals whose d ln m/d ln V was 1 or more, another meta-GGA found no magnetic order in half, and typically differed by a factor of two in the rest."}, "notes": ["The remaining notes are on the crystal's structure and ground state.", "Without a U, r²SCAN can turn an insulating oxide or halide with moments into a metal.", "r²SCAN can give a metal moments that are too large, or that the real one lacks, and can choose the wrong order."], "caution": "Some of these results are doubtful; see the notes after them.", "structure": {"cell": {"a": 5.588, "b": 5.64, "c": 9.597, "beta": 125.53}, "sites": [["La", "4e", 0.2585, 0.0439, 0.7497], ["Cu", "2a", 0, 0, 0], ["Pd", "2d", 0.5, 0, 0.5], ["O", "4e", 0.1659, 0.0172, 0.2475], ["O", "4e", 0.2549, 0.7118, 0.0431], ["O", "4e", 0.3316, 0.212, 0.0429]], "relaxed_in": "r²SCAN", "starting_structure": "a calculated one from the Alexandria database"}, "values": {"log_moment_slope_with_log_volume": null, "hydrostatic_bulk_modulus_GPa": null}, "ground_state": {"method": "r²SCAN", "program": "dft", "energy_above_hull_meV_per_atom": 0, "magnetic_order": "ferromagnetic"}, "notes_on_the_results": {"notes": ["Under pressure the cell's shape doesn't follow smoothly, so the numbers that follow may be far off, and don't count as results. With 2% less and more volume (steps of 0.02 in ln V), and the shape and atoms relaxed, in the same magnetic order, the pressure changes by +3.30 and −2.63 GPa, which is a bulk modulus of 148 GPa. Each 1% of volume changes a by 0.42%, b by 0.88% and c by −0.16%, and the angles too. The integral of the spin density's size, which is 0.13 μB per atom, changes by +0.22% when squeezed and by −4.60% when stretched. Those make no single slope, as where the spin state changes. The squeezed side alone gives a d ln m/d ln V of −0.11 and the stretched side −2.30, and neither counts as a result."]}, "run_times": {"this_property": ["r²SCAN relaxation in a fixed cell, 9 runs (20 atoms, 350 k-points, spin-polarised): from 55 s (2 steps) to 1.9 min (4 steps) on 16 vCPUs, summing to 13 min."]}}